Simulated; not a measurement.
{"formula": "Tl3PaV2Se6", "space_group": "C2/m", "property": "magnetic ground state among collinear orders", "method": {"name": "r²SCAN+rVV10", "program": "dft", "known_error": "On insulators without a U in our tests, it told rightly whether a magnet has a net moment or is an antiferromagnet in 124 of 135, missed measured ordered moments by 0.4 μB on average, and gave an order to 9 of 22 that really have none. Its competing phases and elements may have used any of our builds. Put on one zero, their energies agreed within 0.13 meV per atom in nine of ten, but about one magnetic run in fifty ended in another state."}, "notes": ["The moments are spins alone, and a site's is that within a sphere whose radius is about 0.4 of its atom's shortest bond.", "The values with spin–orbit coupling rest on a further run, with no atom moved and the spins started along c. All the others leave it out.", "Few compounds of Pa have been made, so a missing competing phase is likelier than usual.", "Without a U, the gap in r²SCAN+rVV10 of a compound with moments on an open d shell can be several times too narrow."], "caution": "Some of these results are doubtful; see the notes after them.", "values": {"magnetic_order": "antiferromagnetic", "kind_of_order_is_decided_in_this_method": true, "net_moment_μB_per_formula_unit": 0.0, "site_moments_μB": {"Pa": [0.08, -0.08], "V": [2.37, -2.37]}, "with_spin_orbit": {"sizes_of_spin_moments_μB": {"V": 2.38}}, "without_it_on_the_same_k_points": {"sizes_of_spin_moments_μB": {"V": 2.37}}, "list_of_orders": [{"order": "the ground state's order (spins opposed in all of the V–V pairs at 3.87 Å, none at 3.89 Å and none at 8.09 Å)", "energy_meV_per_magnetic_atom": -0.1}, {"order": "parallel spins (0.4 μB on Pa)", "energy_meV_per_magnetic_atom": 0}, {"order": "spins opposed in all of the V–V pairs at 3.87 Å, none at 3.89 Å and all at 8.09 Å", "energy_meV_per_magnetic_atom": 0.3}, {"order": "spins opposed in none of the V–V pairs at 3.87 Å, none at 3.89 Å and half at 8.09 Å (0.4 μB on Pa)", "energy_meV_per_magnetic_atom": 1.4}]}, "structure": {"cell": {"a": 6.667, "b": 11.619, "c": 8.145, "beta": 106.13}, "sites": [["Tl", "2a", 0, 0, 0], ["Tl", "4g", 0, 0.339, 0], ["Pa", "2d", 0, 0.5, 0.5], ["V", "4h", 0, 0.1695, 0.5], ["Se", "4i", 0.2147, 0, 0.6907], ["Se", "8j", 0.2397, 0.3271, 0.6983]], "relaxed_in": "r²SCAN+rVV10", "starting_structure": "a calculated one from the Alexandria database"}, "ground_state": {"method": "r²SCAN+rVV10", "program": "dft", "energy_above_hull_meV_per_atom": 0}, "notes_on_the_results": {"notes": ["By their coarse meshes of k-points, the list's energies can be several meV off.", "Spins are opposed in all of the V–V pairs at 3.82 Å and in none at 3.94 Å.", "This is the lowest state found from 18 collinear starts. The list's distances and energies, per V, are from rougher runs with fewer k-points, on the structure relaxed from parallel spins. With the two compared states relaxed and with the full k-points, this state lies 5.7 meV per V below parallel spins. The list leaves out further states, from +3.1 up.", "The ground state's band edges weren't searched for again with spin–orbit coupling, so its gap with that may be too wide."]}}